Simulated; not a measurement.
{"formula": "C12H16Cl4N2Pd", "space_group": "C2/m", "property": "band gap", "method": {"name": "HSE06, without phonons or spin–orbit coupling, but for the values that name the coupling", "program": "dft", "known_error": ""}, "notes": ["If this gap lies between the filled and the empty d levels of Pd, excitations within that shell can absorb light far below it.", "HSE06's band edges were sought on its k-mesh, at points where the ground state's bands lie at or near their edges, and where its own levels pointed to a narrower gap. So a place that symmetry doesn't fix is usually taken from those bands, and is only rough.", "Coordinates of k are in the reciprocal axes of the conventional cell."], "values": {"band_gap_eV": 3.5, "gap_type": "indirect", "valence_top_at": "zone-boundary point k = (0, 1, 0)", "conduction_bottom_at": "near k = (0.14, 0.6, −0.51)", "least_direct_gap_eV": 3.55, "least_direct_gap_at": "zone-boundary point k = (0.5, 0.5, −0.5)", "band_gap_with_spin_orbit_eV": 3.43}, "structure": {"cell": {"a": 10.299, "b": 11.233, "c": 7.251, "beta": 110.69}, "sites": [["N", "4i", 0.2056, 0, 0.6504], ["H", "4i", 0.1494, 0, 0.5014], ["H", "4i", 0.3455, 0, 0.3321], ["H", "8j", 0.0119, 0.4202, 0.6867], ["H", "8j", 0.1506, 0.3084, 0.9849], ["H", "8j", 0.2095, 0.1834, 0.6532], ["Pd", "2a", 0, 0, 0], ["C", "4i", 0.353, 0, 0.0464], ["C", "4i", 0.425, 0, 0.2637], ["C", "8j", 0.1831, 0.3932, 0.0578], ["C", "8j", 0.2418, 0.1046, 0.7433], ["Cl", "8j", 0.0745, 0.145, 0.2427]], "relaxed_in": "r²SCAN+rVV10", "starting_structure": "a measured one from the Crystallography Open Database"}, "ground_state": {"method": "r²SCAN+rVV10", "program": "dft", "energy_above_hull_meV_per_atom": 138, "band_gap_eV": 2.13, "magnetic_order": "none"}, "notes_on_the_results": {"notes": ["The gap with spin–orbit coupling is HSE06's, less the 0.07 eV that the coupling takes from the gap in r²SCAN on this structure."]}, "run_times": {"this_property": ["HSE06 single point with band energies (35 atoms, 24 k-points, bands at 4 k-points): 25 s on 16 vCPUs (AMD EPYC).", "r²SCAN single point (35 atoms, 24 k-points): 12 s on 4 vCPUs (AMD EPYC).", "r²SCAN single point (35 atoms, 96 k-points): 9 s on 16 vCPUs (AMD EPYC).", "r²SCAN single point with band energies, 2 runs (35 atoms, 24 k-points): 7 s (bands at 20 k-points) and 10 s (bands at 67 k-points) on 16 vCPUs (AMD EPYC).", "r²SCAN+SOC single point with band energies (35 atoms, 24 k-points, with a search for the band edges over many further k-points): 19 s on 16 vCPUs (AMD EPYC).", "Together these used 19 vCPU-minutes.", "Of these, the runs added for a study of the band edges with spin–orbit coupling (methods run: r²SCAN, r²SCAN+SOC) used 13 vCPU-minutes.", "A calculation may also rest on runs that weren't added for it."]}}